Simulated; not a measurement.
{"formula": "Sr2Co2Si2C", "space_group": "C2/m", "property": "plasma frequency and Fermi velocity", "method": {"name": "r²SCAN", "program": "The DFT code and BoltzTraP2 26.3.1", "known_error": "In our tests on 28 metals, its plasma frequencies missed the measured ones by 13% in the median and were mostly too high, most of all in the magnets Fe and FeSn, at 1.7 and 2.6 times the measured."}, "notes": ["BoltzTraP2 interpolated the bands from 593 irreducible k-points. The sums over the Fermi surface are at 300 K, without spin–orbit coupling. The plasma frequency is Drude's, unscreened. All electrons are taken to have one mean free path λ, which isn't calculated. Correlations that make electrons heavier are left out.", "These are the figures of the magnetic order that is given, and can change much with that order.", "The remaining notes are on the crystal's structure and ground state.", "r²SCAN puts the magnetic metals Cr, Fe and Co too low in energy beside many of their compounds, so one that has been made can seem unstable, most of all where that element is among its competing phases."], "caution": "The crystal's structure or ground state is in some doubt; see the notes after the results.", "structure": {"cell": {"a": 11.077, "b": 4.019, "c": 7.218, "beta": 126.81}, "sites": [["Sr", "4i", 0.4429, 0, 0.6891], ["Co", "4i", 0.1824, 0, 0.0761], ["Si", "4i", 0.2, 0, 0.7773], ["C", "2a", 0, 0, 0]], "relaxed_in": "r²SCAN", "starting_structure": "a calculated one from the Alexandria database"}, "values": {"plasma_frequency_eV": 2.71, "rms_fermi_velocity_1e5_m_per_s": 3.39, "resistivity_times_mean_free_path_1e-16_ohm_m2": 24.3, "lowest_plasma_frequency_eV": 1.73, "highest_plasma_frequency_eV": 3.66, "resistivity_times_mean_free_path_along_best_axis_1e-16_ohm_m2": 13.8, "resistivity_times_mean_free_path_along_worst_axis_1e-16_ohm_m2": 54.2}, "ground_state": {"method": "r²SCAN", "program": "dft", "energy_above_hull_meV_per_atom": 72, "magnetic_order": "antiferromagnetic", "kind_of_order_is_decided_in_this_method": false}, "notes_on_the_results": {"notes": ["The plasma frequency is 3.66 eV along b, 2.39 at 16° from a and 1.73 at 16° from the normal to the ab plane, with a root mean square of 2.71. On their own k-mesh, these sums have 0.45 states per eV and atom at the Fermi level.", "The resistivity times λ is 13.8 × 10⁻¹⁶ Ω m² along b, 30.5 at 8° from a and 54.2 at 8° from the normal to the ab plane, with a harmonic mean of 24.3.", "The remaining notes are on the crystal's structure and ground state.", "The magnetic order is undecided, since the lowest states are too close to rank with confidence. DFT often gives a metal weak moments that the real one lacks, so this one's may not be real."]}, "run_times": {"this_property": ["r²SCAN single point with band energies, 5 runs (14 atoms, 336 k-points, spin-polarised): from 18 s (bands at 222 k-points) to 77 s (bands at 320 k-points) on 16 vCPUs, summing to 3.8 min.", "BoltzTraP2, band interpolation and Boltzmann transport, 3 runs (14 atoms, 16 bands): from 4 s (222 irreducible k-points) to 5 s (593 irreducible k-points) on 4 vCPUs (AMD EPYC), summing to 14 s.", "Together these used 61 vCPU-minutes."]}}